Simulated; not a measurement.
{"formula": "Cr4RuIr", "space_group": "F-43m", "property": "magnetic ground state among collinear orders", "method": {"name": "r²SCAN", "program": "dft", "known_error": "On metals of V to Ni other than oxides and halides in our tests, it told rightly whether a magnet has a net moment or is an antiferromagnet in 82 of 96, made strong magnets' net moments 14% too large on average, and gave moments to 13 of 22 that have no magnetic order. Its competing phases and elements may have used any of our builds. Put on one zero, their energies agreed within 0.13 meV per atom in nine of ten, but about one magnetic run in fifty ended in another state."}, "notes": ["The values leave out spin–orbit coupling.", "r²SCAN puts the magnetic metals Cr, Fe and Co too low in energy beside many of their compounds, so one that has been made can seem unstable, most of all where that element is among its competing phases."], "values": {"magnetic_order": "none", "kind_of_order_is_decided_in_this_method": true, "net_moment_μB_per_formula_unit": 0.0}, "structure": {"cell": {"a": 6.622}, "sites": [["Cr", "16e", 0.6253, 0.6253, 0.6253], ["Ru", "4a", 0, 0, 0], ["Ir", "4c", 0.25, 0.25, 0.25]], "relaxed_in": "r²SCAN", "starting_structure": "a calculated one from the Alexandria database"}, "ground_state": {"method": "r²SCAN", "program": "dft", "energy_above_hull_meV_per_atom": 192}, "notes_on_the_results": {"notes": ["No lower state came from starting with parallel or opposed spins."]}}